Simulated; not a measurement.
{"series": "Capture at the levels of v_Sb in zinc-blende GaSb", "what_changes": "the charge", "about": "These values are gathered from the members' own records, and the series may have further members that aren't given here. A pair of members is compared in the methods that have both. The methods disagree on it if two put it in opposite orders, each by more than any stated margin, and it's otherwise too close to tell if one is within that margin. Signs are counted likewise. A percentage is null where the mean size is within the margin. Agreement between methods doesn't show that they're right.", "quantities": [{"quantity": "the level above the valence band, in eV", "methods_and_checks": ["DFT, in supercells of 120 to 224 sites, with the screened hybrid HSE06, r²SCAN with 1/ε∞ of exact exchange (DD-r²SCAN), the middle-range hybrid HISS and plain r²SCAN. Each has its own band edges and its own curves, along the line between the two charges' minima. A small v is a vacancy. HSE06's levels passed their lab check, missing 55 measured ones, mostly in Si, Ge and GaN, by 0.13 eV on average (10% of the gap), while HISS's and r²SCAN's failed it. HSE06's differences within a host missed by 0.14 eV, nearly their own mean size, its only three in oxides were about 0.4 eV too shallow, and no gate oxide or silicon nitride was checked."], "members": [{"member": "(+1/0)", "note": "0 is never the stable charge. Its own record has further notes.", "HSE06": 0.47, "DD-r²SCAN": 0.39, "HISS": 0.65, "r²SCAN": 0.23}, {"member": "(0/-1)", "note": "0 is never the stable charge. Its own record has further notes. The search for starts, in HSE06 or r²SCAN, met a state well under its own lowest v_Sb(-1), at this charge or another, in which the host had rearranged further or another defect had formed. That state wasn't taken as a start.", "HSE06": 0.34, "DD-r²SCAN": 0.36, "HISS": 0.64, "r²SCAN": 0.17}], "agreement": {"margin": 0.03, "all methods": {"on_each_member's_sign": {"agree": 2, "disagree": 0}, "on_each_pair's_order": {"agree": 0, "disagree": 0}}, "DD-r²SCAN against HSE06": {"on_each_member's_sign": {"agree": 2, "disagree": 0}, "on_each_pair's_order": {"agree": 0, "disagree": 0}, "mean_difference": -0.03, "mean_absolute_difference_as_percent_of_the_mean_size": 12.3, "mean_absolute_difference_in_changes_between_members_as_percent_of_their_mean_size": 76.9}, "HISS against HSE06": {"on_each_member's_sign": {"agree": 2, "disagree": 0}, "on_each_pair's_order": {"agree": 0, "disagree": 0}, "mean_difference": 0.24, "mean_absolute_difference_as_percent_of_the_mean_size": 59.3, "mean_absolute_difference_in_changes_between_members_as_percent_of_their_mean_size": 92.3}, "r²SCAN against HSE06": {"on_each_member's_sign": {"agree": 2, "disagree": 0}, "on_each_pair's_order": {"disagree": 0}, "mean_difference": -0.205, "mean_absolute_difference_as_percent_of_the_mean_size": 50.6, "mean_absolute_difference_in_changes_between_members_as_percent_of_their_mean_size": 53.8}}}, {"quantity": "the mean of the two charges' relaxation energies, in eV", "methods_and_checks": ["DFT, in supercells of 120 to 224 sites, with the screened hybrid HSE06, r²SCAN with 1/ε∞ of exact exchange (DD-r²SCAN), the middle-range hybrid HISS and plain r²SCAN. Each has its own band edges and its own curves, along the line between the two charges' minima. A small v is a vacancy. These missed their lab check: 20 in HSE06, mostly in GaN, were too large by 0.17 eV on average (53% of their mean), as an offset and not a factor, though changes within a host were good to 28%."], "members": [{"member": "(+1/0)", "note": "0 is never the stable charge. Its own record has further notes.", "DD-r²SCAN": 0.33, "r²SCAN": 0.31}, {"member": "(0/-1)", "note": "0 is never the stable charge. Its own record has further notes. HSE06's, DD-r²SCAN's, HISS's and r²SCAN's rest on an extended curve.", "HSE06": 0.4, "HISS": 0.54}]}, {"quantity": "the classical barrier to capturing an electron, in eV, where the level is in the gap and the curves give one under 2.5", "methods_and_checks": ["DFT, in supercells of 120 to 224 sites, with the screened hybrid HSE06, r²SCAN with 1/ε∞ of exact exchange (DD-r²SCAN), the middle-range hybrid HISS and plain r²SCAN. Each has its own band edges and its own curves, along the line between the two charges' minima. A small v is a vacancy. These missed their lab check: half of 16 in HSE06 were 0.12 to 2.3 eV where the measured activation energy is under 0.09, so a high one doesn't show that the real capture is slow."], "members": [{"member": "(+1/0)", "note": "0 is never the stable charge. Its own record has further notes. DD-r²SCAN's and HISS's rest on an extended curve.", "HSE06": 0.02, "DD-r²SCAN": 0.01, "HISS": 0.0, "r²SCAN": 0.03}, {"member": "(0/-1)", "note": "0 is never the stable charge. Its own record has further notes.", "HSE06": 0.0, "DD-r²SCAN": 0.07, "HISS": 0.0}]}, {"quantity": "the classical barrier to capturing a hole, in eV, where the level is in the gap and the curves give one under 2.5", "methods_and_checks": ["DFT, in supercells of 120 to 224 sites, with the screened hybrid HSE06, r²SCAN with 1/ε∞ of exact exchange (DD-r²SCAN), the middle-range hybrid HISS and plain r²SCAN. Each has its own band edges and its own curves, along the line between the two charges' minima. A small v is a vacancy. These missed their lab check: half of 16 in HSE06 were 0.12 to 2.3 eV where the measured activation energy is under 0.09, so a high one doesn't show that the real capture is slow."], "members": [{"member": "(+1/0)", "note": "0 is never the stable charge. Its own record has further notes.", "HSE06": 0.01, "DD-r²SCAN": 0.0, "HISS": 0.08, "r²SCAN": 0.01}, {"member": "(0/-1)", "note": "0 is never the stable charge. Its own record has further notes. HSE06's, DD-r²SCAN's, HISS's and r²SCAN's rest on an extended curve.", "HSE06": 0.0, "DD-r²SCAN": 0.01, "HISS": 0.0, "r²SCAN": 0.05}], "agreement": {"margin": 0.03, "all methods": {"on_each_member's_sign": {"agree": 0, "disagree": 0, "too_close_to_tell": 2}, "on_each_pair's_order": {"agree": 0}}, "DD-r²SCAN against HSE06": {"on_each_member's_sign": {"agree": 0, "disagree": 0, "too_close_to_tell": 2}, "on_each_pair's_order": {"agree": 0, "disagree": 0}, "mean_difference": 0.0, "mean_absolute_difference_as_percent_of_the_mean_size": null, "mean_absolute_difference_in_changes_between_members_as_percent_of_their_mean_size": null}, "HISS against HSE06": {"on_each_member's_sign": {"agree": 0, "disagree": 0, "too_close_to_tell": 2}, "on_each_pair's_order": {"agree": 0, "disagree": 0}, "mean_difference": 0.035, "mean_absolute_difference_as_percent_of_the_mean_size": null, "mean_absolute_difference_in_changes_between_members_as_percent_of_their_mean_size": null}, "r²SCAN against HSE06": {"on_each_member's_sign": {"agree": 0, "disagree": 0, "too_close_to_tell": 2}, "on_each_pair's_order": {"agree": 0, "disagree": 0}, "mean_difference": 0.025, "mean_absolute_difference_as_percent_of_the_mean_size": null, "mean_absolute_difference_in_changes_between_members_as_percent_of_their_mean_size": null}}}]}